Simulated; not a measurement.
{"series": "infrared bands: dissociative adsorption, as the reaction changes (crystal: Si; face: (001)-2×1; cover of the other sites: none; at neighbouring atoms of two dimers in one row (bare Ge and bare Ge))", "what_changes": "the reaction", "about": "These values are gathered from the members' own records, and the series may have further members that aren't given here. A pair of members is compared in the methods that have both. The methods disagree on it if two put it in opposite orders, each by more than any stated margin, and it's otherwise too close to tell if one is within that margin. Signs are counted likewise. A percentage is null where the mean size is within the margin. Agreement between methods doesn't show that they're right.", "quantities": [{"quantity": "the harmonic wavenumber of the mean M–H stretch of MH₂, after the step, in cm⁻¹", "methods_and_checks": ["Plane-wave PAW DFT on slabs in VASP 6.6.1, with each method's force constants at its own minimum, for the atoms around the named group alone. In the quantity's name, M stands for an added group's central atom, A for one of the face's own atoms other than C, N, O or a chalcogen, and Hal for a halogen. A mean is over r²SCAN+rVV10's modes of that motion, by our code's assignment, whatever their phase or intensity, so neither it nor a highest mode need be where a member's band peaks. The other methods' modes are matched to those. Anharmonicity, which these values lack, lowers a stretch of H by about 4%, or more if it's hydrogen-bonded. Against 31 measured bands of groups on semiconductors, r²SCAN+rVV10's wavenumbers (with anharmonicity for stretches of H, and otherwise harmonic) are a median 0.6% off, or 12 cm⁻¹, with 12 too high. 30 are within 6%, and the worst is 7% off. Of 23 differences of 20 cm⁻¹ or more between like bands, 23 have the right sign, and their median error is 30%. That passed our marks, which were a median of 2.5%, nine in ten within 6%, four signs in five, and differences to 50%."], "members": [{"member": "AsH₃(g) → AsH₂* + H*", "note": "Here it's the mean As–H stretch of AsH₂ on Ge.", "r²SCAN+rVV10": 2137.0, "rev-vdW-DF2": 2042.0, "PBEsol": 2051.0}, {"member": "SiH₃CH₃(g) → SiH₂CH₃* + H*", "note": "Here it's the mean Si–H stretch of SiH₂ on C and Ge.", "r²SCAN+rVV10": 2208.0, "rev-vdW-DF2": 2137.0, "PBEsol": 2143.0}], "agreement": {"margin": 10.0, "all methods": {"on_each_member's_sign": {"agree": 2, "disagree": 0}, "on_each_pair's_order": {"agree": 1, "disagree": 0}}, "rev-vdW-DF2 against r²SCAN+rVV10": {"on_each_member's_sign": {"agree": 2, "disagree": 0}, "on_each_pair's_order": {"agree": 1, "disagree": 0}, "mean_difference": -83.0, "mean_absolute_difference_as_percent_of_the_mean_size": 3.8, "mean_absolute_difference_in_changes_between_members_as_percent_of_their_mean_size": 33.8}, "PBEsol against r²SCAN+rVV10": {"on_each_member's_sign": {"agree": 2, "disagree": 0}, "on_each_pair's_order": {"agree": 1, "disagree": 0}, "mean_difference": -75.5, "mean_absolute_difference_as_percent_of_the_mean_size": 3.5, "mean_absolute_difference_in_changes_between_members_as_percent_of_their_mean_size": 29.6}}}, {"quantity": "the harmonic wavenumber of the mean A–H stretch of AH, after the step, in cm⁻¹", "methods_and_checks": ["Plane-wave PAW DFT on slabs in VASP 6.6.1, with each method's force constants at its own minimum, for the atoms around the named group alone. In the quantity's name, M stands for an added group's central atom, A for one of the face's own atoms other than C, N, O or a chalcogen, and Hal for a halogen. A mean is over r²SCAN+rVV10's modes of that motion, by our code's assignment, whatever their phase or intensity, so neither it nor a highest mode need be where a member's band peaks. The other methods' modes are matched to those. Anharmonicity, which these values lack, lowers a stretch of H by about 4%, or more if it's hydrogen-bonded. Against 31 measured bands of groups on semiconductors, r²SCAN+rVV10's wavenumbers (with anharmonicity for stretches of H, and otherwise harmonic) are a median 0.6% off, or 12 cm⁻¹, with 12 too high. 30 are within 6%, and the worst is 7% off. Of 23 differences of 20 cm⁻¹ or more between like bands, 23 have the right sign, and their median error is 30%. That passed our marks, which were a median of 2.5%, nine in ten within 6%, four signs in five, and differences to 50%."], "members": [{"member": "AsH₃(g) → AsH₂* + H*", "note": "Here it's the mean Ge–H stretch of GeH on three Si.", "r²SCAN+rVV10": 2090.0, "rev-vdW-DF2": 1996.0, "PBEsol": 2027.0}, {"member": "GeH₄(g) → GeH₃* + H*", "note": "Here it's the mean Ge–H stretch of GeH on three Si.", "r²SCAN+rVV10": 2054.0, "rev-vdW-DF2": 1959.0, "PBEsol": 1992.0}, {"member": "H₂O(g) → OH* + H*", "note": "Here it's the mean Ge–H stretch of GeH on three Si.", "r²SCAN+rVV10": 2100.0, "rev-vdW-DF2": 2009.0, "PBEsol": 2035.0}, {"member": "NH₃(g) → NH₂* + H*", "note": "Here it's the mean Ge–H stretch of GeH on three Si.", "r²SCAN+rVV10": 2104.0, "rev-vdW-DF2": 2013.0, "PBEsol": 2039.0}, {"member": "SiH₂Cl₂(g) → SiHCl₂* + H*", "note": "Here it's the mean Ge–H stretch of GeH on three Si.", "r²SCAN+rVV10": 2070.0, "rev-vdW-DF2": 1977.0, "PBEsol": 2004.0}, {"member": "SiH₃CH₃(g) → SiH₂CH₃* + H*", "note": "Here it's the mean Ge–H stretch of GeH on three Si.", "r²SCAN+rVV10": 2055.0, "rev-vdW-DF2": 1955.0, "PBEsol": 1987.0}, {"member": "SiH₄(g) → SiH₃* + H*", "note": "Here it's the mean Ge–H stretch of GeH on three Si.", "r²SCAN+rVV10": 2059.0, "rev-vdW-DF2": 1959.0, "PBEsol": 1990.0}, {"member": "SnH₄(g) → SnH₃* + H*", "note": "Here it's the mean Ge–H stretch of GeH on three Si.", "r²SCAN+rVV10": 2056.0, "rev-vdW-DF2": 1956.0, "PBEsol": 1989.0}], "agreement": {"margin": 10.0, "all methods": {"on_each_member's_sign": {"agree": 8, "disagree": 0}, "on_each_pair's_order": {"agree": 20, "disagree": 0, "too_close_to_tell": 8}}, "rev-vdW-DF2 against r²SCAN+rVV10": {"on_each_member's_sign": {"agree": 8, "disagree": 0}, "on_each_pair's_order": {"agree": 20, "disagree": 0, "too_close_to_tell": 8}, "mean_difference": -95.5, "mean_absolute_difference_as_percent_of_the_mean_size": 4.6, "mean_absolute_difference_in_changes_between_members_as_percent_of_their_mean_size": 18.9}, "PBEsol against r²SCAN+rVV10": {"on_each_member's_sign": {"agree": 8, "disagree": 0}, "on_each_pair's_order": {"agree": 20, "disagree": 0, "too_close_to_tell": 8}, "mean_difference": -65.6, "mean_absolute_difference_as_percent_of_the_mean_size": 3.2, "mean_absolute_difference_in_changes_between_members_as_percent_of_their_mean_size": 11.8}}}, {"quantity": "the harmonic wavenumber of the mean scissor of MH₂, after the step, in cm⁻¹", "methods_and_checks": ["Plane-wave PAW DFT on slabs in VASP 6.6.1, with each method's force constants at its own minimum, for the atoms around the named group alone. In the quantity's name, M stands for an added group's central atom, A for one of the face's own atoms other than C, N, O or a chalcogen, and Hal for a halogen. A mean is over r²SCAN+rVV10's modes of that motion, by our code's assignment, whatever their phase or intensity, so neither it nor a highest mode need be where a member's band peaks. The other methods' modes are matched to those. Anharmonicity, which these values lack, lowers a stretch of H by about 4%, or more if it's hydrogen-bonded. Against 31 measured bands of groups on semiconductors, r²SCAN+rVV10's wavenumbers (with anharmonicity for stretches of H, and otherwise harmonic) are a median 0.6% off, or 12 cm⁻¹, with 12 too high. 30 are within 6%, and the worst is 7% off. Of 23 differences of 20 cm⁻¹ or more between like bands, 23 have the right sign, and their median error is 30%. That passed our marks, which were a median of 2.5%, nine in ten within 6%, four signs in five, and differences to 50%."], "members": [{"member": "AsH₃(g) → AsH₂* + H*", "note": "Here it's the mean scissor of AsH₂ on Ge.", "r²SCAN+rVV10": 972.0, "rev-vdW-DF2": 942.0, "PBEsol": 929.0}, {"member": "SiH₃CH₃(g) → SiH₂CH₃* + H*", "note": "Here it's the mean scissor of SiH₂ on C and Ge.", "r²SCAN+rVV10": 936.0, "rev-vdW-DF2": 904.0, "PBEsol": 887.0}], "agreement": {"margin": 10.0, "all methods": {"on_each_member's_sign": {"agree": 2, "disagree": 0}, "on_each_pair's_order": {"agree": 1, "disagree": 0}}, "rev-vdW-DF2 against r²SCAN+rVV10": {"on_each_member's_sign": {"agree": 2, "disagree": 0}, "on_each_pair's_order": {"agree": 1, "disagree": 0}, "mean_difference": -31.0, "mean_absolute_difference_as_percent_of_the_mean_size": 3.2, "mean_absolute_difference_in_changes_between_members_as_percent_of_their_mean_size": 5.6}, "PBEsol against r²SCAN+rVV10": {"on_each_member's_sign": {"agree": 2, "disagree": 0}, "on_each_pair's_order": {"agree": 1, "disagree": 0}, "mean_difference": -46.0, "mean_absolute_difference_as_percent_of_the_mean_size": 4.8, "mean_absolute_difference_in_changes_between_members_as_percent_of_their_mean_size": 16.7}}}, {"quantity": "the harmonic wavenumber of the mean M–H stretch of MH₃, after the step, in cm⁻¹", "methods_and_checks": ["Plane-wave PAW DFT on slabs in VASP 6.6.1, with each method's force constants at its own minimum, for the atoms around the named group alone. In the quantity's name, M stands for an added group's central atom, A for one of the face's own atoms other than C, N, O or a chalcogen, and Hal for a halogen. A mean is over r²SCAN+rVV10's modes of that motion, by our code's assignment, whatever their phase or intensity, so neither it nor a highest mode need be where a member's band peaks. The other methods' modes are matched to those. Anharmonicity, which these values lack, lowers a stretch of H by about 4%, or more if it's hydrogen-bonded. Against 31 measured bands of groups on semiconductors, r²SCAN+rVV10's wavenumbers (with anharmonicity for stretches of H, and otherwise harmonic) are a median 0.6% off, or 12 cm⁻¹, with 12 too high. 30 are within 6%, and the worst is 7% off. Of 23 differences of 20 cm⁻¹ or more between like bands, 23 have the right sign, and their median error is 30%. That passed our marks, which were a median of 2.5%, nine in ten within 6%, four signs in five, and differences to 50%."], "members": [{"member": "GeH₄(g) → GeH₃* + H*", "note": "Here it's the mean Ge–H stretch of GeH₃ on Ge.", "r²SCAN+rVV10": 2148.0, "rev-vdW-DF2": 2065.0, "PBEsol": 2091.0}, {"member": "SiH₄(g) → SiH₃* + H*", "note": "Here it's the mean Si–H stretch of SiH₃ on Ge.", "r²SCAN+rVV10": 2221.0, "rev-vdW-DF2": 2148.0, "PBEsol": 2155.0}, {"member": "SnH₄(g) → SnH₃* + H*", "note": "Here it's the mean Sn–H stretch of SnH₃ on Ge.", "r²SCAN+rVV10": 1919.0, "rev-vdW-DF2": 1841.0, "PBEsol": 1877.0}], "agreement": {"margin": 10.0, "all methods": {"on_each_member's_sign": {"agree": 3, "disagree": 0}, "on_each_pair's_order": {"agree": 3, "disagree": 0}}, "rev-vdW-DF2 against r²SCAN+rVV10": {"on_each_member's_sign": {"agree": 3, "disagree": 0}, "on_each_pair's_order": {"agree": 3, "disagree": 0}, "mean_difference": -78.0, "mean_absolute_difference_as_percent_of_the_mean_size": 3.7, "mean_absolute_difference_in_changes_between_members_as_percent_of_their_mean_size": 3.3}, "PBEsol against r²SCAN+rVV10": {"on_each_member's_sign": {"agree": 3, "disagree": 0}, "on_each_pair's_order": {"agree": 3, "disagree": 0}, "mean_difference": -55.0, "mean_absolute_difference_as_percent_of_the_mean_size": 2.6, "mean_absolute_difference_in_changes_between_members_as_percent_of_their_mean_size": 7.9}}}, {"quantity": "the harmonic wavenumber of the mean umbrella of MH₃, after the step, in cm⁻¹", "methods_and_checks": ["Plane-wave PAW DFT on slabs in VASP 6.6.1, with each method's force constants at its own minimum, for the atoms around the named group alone. In the quantity's name, M stands for an added group's central atom, A for one of the face's own atoms other than C, N, O or a chalcogen, and Hal for a halogen. A mean is over r²SCAN+rVV10's modes of that motion, by our code's assignment, whatever their phase or intensity, so neither it nor a highest mode need be where a member's band peaks. The other methods' modes are matched to those. Anharmonicity, which these values lack, lowers a stretch of H by about 4%, or more if it's hydrogen-bonded. Against 31 measured bands of groups on semiconductors, r²SCAN+rVV10's wavenumbers (with anharmonicity for stretches of H, and otherwise harmonic) are a median 0.6% off, or 12 cm⁻¹, with 12 too high. 30 are within 6%, and the worst is 7% off. Of 23 differences of 20 cm⁻¹ or more between like bands, 23 have the right sign, and their median error is 30%. That passed our marks, which were a median of 2.5%, nine in ten within 6%, four signs in five, and differences to 50%."], "members": [{"member": "GeH₄(g) → GeH₃* + H*", "note": "Here it's the mean umbrella of GeH₃ on Ge.", "r²SCAN+rVV10": 763.0, "rev-vdW-DF2": 736.0, "PBEsol": 726.0}, {"member": "SiH₄(g) → SiH₃* + H*", "note": "Here it's the mean umbrella of SiH₃ on Ge.", "r²SCAN+rVV10": 850.0, "rev-vdW-DF2": 821.0, "PBEsol": 798.0}, {"member": "SnH₄(g) → SnH₃* + H*", "note": "Here it's the mean umbrella of SnH₃ on Ge.", "r²SCAN+rVV10": 638.0, "rev-vdW-DF2": 612.0, "PBEsol": 609.0}], "agreement": {"margin": 10.0, "all methods": {"on_each_member's_sign": {"agree": 3, "disagree": 0}, "on_each_pair's_order": {"agree": 3, "disagree": 0}}, "rev-vdW-DF2 against r²SCAN+rVV10": {"on_each_member's_sign": {"agree": 3, "disagree": 0}, "on_each_pair's_order": {"agree": 3, "disagree": 0}, "mean_difference": -27.3, "mean_absolute_difference_as_percent_of_the_mean_size": 3.6, "mean_absolute_difference_in_changes_between_members_as_percent_of_their_mean_size": 1.4}, "PBEsol against r²SCAN+rVV10": {"on_each_member's_sign": {"agree": 3, "disagree": 0}, "on_each_pair's_order": {"agree": 3, "disagree": 0}, "mean_difference": -39.3, "mean_absolute_difference_as_percent_of_the_mean_size": 5.2, "mean_absolute_difference_in_changes_between_members_as_percent_of_their_mean_size": 10.8}}}]}